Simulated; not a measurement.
{"formula": "Ba2BiInSe5", "space_group": "Cmc2_1", "property": "relaxed structure and ground state", "method": {"name": "LDA", "program": "dft", "in_general": "The crystal is relaxed with density functional theory in a plane-wave PAW code, using LDA, the local density approximation, with spin. DFT starts from a learned potential's guess (PET-MAD or PET-OMat) where that lies near the starting structure, and from the starting structure too where the guess goes far. A few collinear magnetic orders are tried wherever a moment survives, and the relaxation keeps the starting symmetry unless such an order lowers it. All this is at 0 K, for perfectly ordered crystals, without zero-point energy, spin–orbit coupling, a Hubbard U or long-range dispersion forces.", "caveats": ["Spin–orbit coupling, which is left out, may narrow or close this gap. In our tests on 266 insulators with bismuth, pooled over methods from PBE and r²SCAN to hybrids and G₀W₀, it took 0.45 eV off the gap in the median, and up to 1.7.", "Its PAW files were made for PBE, and in tests two programs' LDA formation energies typically differed by 0.01 eV per atom, and by 0.02 in oxides."]}, "structure": {"cell": {"a": 4.262, "b": 18.722, "c": 12.895}, "sites": [["Ba", "4a", 0, 0.1132, 0], ["Ba", "4a", 0, 0.1291, 0.3734], ["Bi", "4a", 0, 0.2162, 0.6642], ["In", "4a", 0, 0.4425, 0.2429], ["Se", "4a", 0, 0.0464, 0.6272], ["Se", "4a", 0, 0.2843, 0.0157], ["Se", "4a", 0, 0.3118, 0.3233], ["Se", "4a", 0, 0.3611, 0.6846], ["Se", "4a", 0, 0.4949, 0.9169]], "relaxed_in": "LDA", "starting_structure": "a measured one from the Crystallography Open Database", "before_relaxation": {"space_group": "Cmc2_1", "cell": {"a": 4.328, "b": 19.117, "c": 13.181}, "sites": [["Ba", "4a", 0, 0.1128, 0], ["Ba", "4a", 0, 0.1284, 0.3758], ["Bi", "4a", 0, 0.218, 0.6638], ["In", "4a", 0, 0.4408, 0.2426], ["Se", "4a", 0, 0.0444, 0.6325], ["Se", "4a", 0, 0.2837, 0.0185], ["Se", "4a", 0, 0.3123, 0.321], ["Se", "4a", 0, 0.3587, 0.6855], ["Se", "4a", 0, 0.4965, 0.9127]]}}, "values": {"volume_Å3_per_atom": 28.58, "density_g_per_cm3": 6.41, "formation_energy_eV_per_atom": -1.242, "band_gap_eV": 0.94, "least_direct_gap_eV": 1.13, "magnetic_order": "none"}, "measured": ["Measured at an unlisted temperature: a = 4.328 Å, b = 19.117 Å and c = 13.181 Å (Lin et al., Journal of Materials Chemistry, 2012; COD 7215114). The relaxed volume is 5.7% smaller. In the measured cell, the relaxed fractional coordinates put every atom within 0.08 Å of its measured place."], "notes_on_the_results": {"notes": ["Relaxed Ba₂BiInSe₅: space group Cmc2_1, 18 atoms in the primitive cell, 28.58 Å³ per atom, 6.41 g/cm³", "Neighbours: Ba1 and Ba2 have 8 Se at 3.20 to 3.62 Å. Bi has 6 Se at 2.73 to 3.21 Å [BiSe₆ octahedron, uneven bonds, angles 84 to 96°]. In has 4 Se (1 at 2.53, 2 at 2.61 and 1 at 2.66 Å) [InSe₄ tetrahedron, angles 95 to 118°]. Se1 has 2 In at 2.61 Å (109° apart), 1 Bi at 3.21 Å and 2 Ba at 3.41 and 3.62 Å. Se2 has 2 Bi at 2.86 Å (96° apart) and 3 Ba (1 at 3.21 and 2 at 3.25 Å). Se3 has 1 In at 2.66 Å, 2 Bi at 3.00 Å and 3 Ba (2 at 3.42 and 1 at 3.48 Å). Se4 has 1 Bi at 2.73 Å and 4 Ba (2 at 3.23 and 2 at 3.24 Å). Se5 has 1 In at 2.53 Å and 4 Ba (2 at 3.20 and 2 at 3.25 Å). The shortest Bi–In distance is 3.79 Å.", "Formation energy: −1.242 eV per atom, from bcc Ba (space group Im-3m), rhombohedral Bi (space group R-3m), tetragonal In (space group I4/mmm) and trigonal Se (space group P3_121).", "Magnetism: no moments survive from a start with parallel spins.", "Band gap (LDA): 0.94 eV, indirect, from a point near k = (0.26, 0.99, 0) to Γ. The least direct gap is 1.13 eV, at Γ. Spin–orbit coupling, which is left out, may narrow or close this gap. In our tests on 266 insulators with bismuth, pooled over methods from PBE and r²SCAN to hybrids and G₀W₀, it took 0.45 eV off the gap in the median, and up to 1.7. Here k is in the reciprocal axes of the conventional cell."]}, "run_times": {"this_calculation": ["LDA single point, 2 runs (18 atoms): 33 s (20 k-points, spin-polarised) and 88 s (80 k-points) on 4 vCPUs.", "LDA relaxation (18 atoms, 20 k-points, 6 steps): 78 s on 4 vCPUs (Intel Xeon).", "LDA single point with band energies (18 atoms, 20 k-points, bands at 49 k-points): 21 s on 16 vCPUs (AMD EPYC).", "LDA single point with band energies, 2 runs (18 atoms, 20 k-points): 42 s (bands at 21 k-points) and 62 s (bands at 17 k-points) on 4 vCPUs.", "Together these used 26 vCPU-minutes."]}}